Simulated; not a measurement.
{"formula": "C8H24MnN2Se10Sn4", "space_group": "I-4", "property": "surface energy and band edges", "of": {"face": "(1 1 2)", "terminations": ["Se (out of SnSe), with H2Se2 at 0.71 Å beneath it as cut", "Sn (out of SnSe), with HSe2 at 0.35 Å beneath it as cut"]}, "method": {"name": "r²SCAN+rVV10 on a slab", "program": "dft"}, "notes": ["The cut shares one plane's atoms unevenly between the two sides, and a face that ends in a whole plane can have very different values.", "The cut breaks 0.7 Mn–Se (2.53 Å) and 0.7 Sn–Se (2.48 Å) bonds per nm², for the two new faces together.", "The slab's two sides differ, so its energy and stress are their means, and any pair of numbers is in the order of the terminations.", "The slab is bare and stoichiometric. A learned potential (PET-OMat) chose its cut.", "The values leave out spin–orbit coupling.", "The remaining notes are on the crystal's structure and ground state.", "Without a U, the gap in r²SCAN+rVV10 of a compound with moments on an open d shell can be several times too narrow.", "r²SCAN+rVV10 can choose the wrong magnetic order, or give one to a crystal that really has none."], "caution": "Some of these results are doubtful; see the notes after them.", "structure": {"cell": {"a": 9.835, "c": 15.335}, "sites": [["N", "2a", 0, 0, 0], ["N", "2c", 0, 0.5, 0.25], ["H", "8g", 0.0284, 0.149, 0.0961], ["H", "8g", 0.0512, 0.3611, 0.1517], ["H", "8g", 0.0585, 0.7046, 0.2355], ["H", "8g", 0.0699, 0.1353, 0.9028], ["H", "8g", 0.0908, 0.3752, 0.3453], ["H", "8g", 0.095, 0.8087, 0.0143], ["Mn", "2b", 0, 0, 0.5], ["Sn", "8g", 0.0829, 0.3117, 0.6567], ["C", "8g", 0.0361, 0.6182, 0.1934], ["C", "8g", 0.0549, 0.8887, 0.0562], ["Se", "4f", 0, 0.5, 0.5547], ["Se", "8g", 0.1101, 0.7832, 0.7485], ["Se", "8g", 0.1293, 0.8069, 0.4292]], "relaxed_in": "r²SCAN+rVV10", "starting_structure": "a measured one from the Crystallography Open Database", "slab": {"atoms": 196, "thickness_A": 20.6, "surface_cell": {"a": 10.35, "b": 13.91, "gamma": 90.0}}}, "values": {"mean_surface_energy_J_per_m2": null, "ionisation_energy_eV": null, "electron_affinity_eV": null}, "ground_state": {"method": "r²SCAN+rVV10", "program": "dft", "energy_above_hull_meV_per_atom": 66, "magnetic_order": "antiferromagnetic"}, "notes_on_the_results": {"notes": ["As cut, the slab has an electric field inside, from a polar cut or from charge that passes between its sides, and it wasn't relaxed. Another termination of this face needn't have one. Such a field tilts a slab's levels, and makes its energy depend on its thickness. So its figures are unreliable, and none is given as a value.", "The remaining notes are on the crystal's structure and ground state.", "The spins lie 9.8 Å or more apart and hardly couple, so they would be paramagnetic at all but the lowest temperatures."], "on_the_method": {"known_error": "None applies, since it gives no value."}}, "run_times": {"this_property": ["The learned potential PET-OMat, first guess at the structure, which DFT may not use (98 atoms): 27 s on 4 vCPUs (Intel Xeon).", "The learned potential PET-OMat, screening and relaxations of candidate slabs, 7 runs: from 9 s (at most 96 atoms) to 20 min (at most 200 atoms, 1 face) on 16 vCPUs, summing to 66 min.", "r²SCAN+rVV10 single point, 18 runs (spin-polarised): from 23 s (98 atoms, 2×2×2 k-mesh) to 8.9 min (98 atoms, 168 k-points) on 16 vCPUs, summing to 77 min.", "r²SCAN+rVV10 single point, 5 runs (spin-polarised, cell with vacuum): from 8.5 min to 26 min (both of those: 294 atoms, 16 k-points) on 32 vCPUs, summing to 77 min.", "r²SCAN+rVV10 relaxation in a fixed cell, 4 runs (spin-polarised, cell with vacuum): from 2.5 min (98 atoms, 4 k-points, 6 steps) to 10 min (196 atoms, 4 k-points, 13 steps) on 16 vCPUs (AMD EPYC), summing to 29 min.", "r²SCAN+rVV10 relaxation in a fixed cell (294 atoms, 9 k-points, spin-polarised, cell with vacuum, 17 steps): 22 min on 32 vCPUs (AMD EPYC).", "r²SCAN+rVV10 single point with band energies, 2 runs (spin-polarised): 29 s (98 atoms, 8 k-points, bands at 1 k-point) and 16 min (196 atoms, 9 k-points, bands at 14 k-points, cell with vacuum) on 16 vCPUs.", "r²SCAN+rVV10 single point with band energies (294 atoms, 16 k-points, bands at 14 k-points, spin-polarised, cell with vacuum): 23 min on 32 vCPUs (Intel Xeon).", "HSE06 single point (98 atoms, 4 k-points, spin-polarised): 56 s on 32 vCPUs (AMD EPYC).", "HSE06 single point, out of memory (196 atoms, 4 k-points, spin-polarised, cell with vacuum): 30 s on 16 vCPUs (AMD EPYC).", "Together these used 116 vCPU-hours.", "These runs were for 6 cuts of its faces together."]}}